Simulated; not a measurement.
{"formula": "CaAg2SnSe4", "space_group": "Imma", "property": "relaxed structure and formation energy", "method": {"name": "r²SCAN", "program": "dft", "known_error": "On compounds other than oxides and halides in our tests, it missed measured formation enthalpies by 0.06 eV per atom and volumes by 1.6% on average. Its competing phases and elements may have used any of our builds. Put on one zero, their energies agreed within 0.13 meV per atom in nine of ten, but about one magnetic run in fifty ended in another state."}, "notes": ["A learned potential took the relaxation's first steps, and DFT finished it. No distortion of lower symmetry was looked for, except any that an order of spins or orbitals brings, so the crystal may be unstable against one.", "The values with spin–orbit coupling rest on a further run, with no atom moved. All the others leave it out.", "The hull is built from a list of measured and predicted phases of these elements, in the same method. Most of those were relaxed by a learned potential and then loosely by DFT, which in a few left the potential's cell as it was.", "In our tests the cohesive energies of 22 transition metals missed by 0.4 eV per atom on average, and a compound carries its elements' errors in proportion.", "The states at the Fermi level are averaged over about 0.1 eV.", "A label such as Ag1 counts that element's sites, in the structure's order.", "The formation energy is relative to fcc Ag, fcc Ca, grey Sn and trigonal Se.", "Our list of phases has no other structure of this formula, so none was compared."], "values": {"formation_energy_eV_per_atom": -0.715, "energy_above_hull_meV_per_atom": 86, "cohesive_energy_eV_per_atom": 3.36, "band_gap_eV": 0.0, "states_at_fermi_level_per_eV_per_atom": 0.41, "unenhanced_sommerfeld_coefficient_mJ_per_K2_per_mol_of_atoms": 0.96, "density_g_per_cm3": 6.12, "volume_Å3_per_atom": 23.41, "magnetic_order": "none", "formation_energy_with_spin_orbit_eV_per_atom": -0.711, "band_gap_with_spin_orbit_eV": 0.0, "states_at_fermi_level_with_spin_orbit_per_eV_per_atom": 0.4, "dimensions_of_bonding": 3, "is_polar": false, "nearest_neighbours_Å": {"Sn–Se": 2.76, "Ag–Se": 2.78, "Ca–Se": 2.9}, "neighbours": {"Ag1": "6 Se (4 at 2.78 and 2 at 2.90 Å) [AgSe₆ octahedron, angles 86 to 94°]", "Ag2": "6 Se (4 at 2.86 and 2 at 3.05 Å) [AgSe₆ octahedron]", "Ca": "6 Se (4 at 2.90 and 2 at 2.91 Å) [CaSe₆ octahedron, angles 87 to 93°]", "Sn": "6 Se (2 at 2.76 and 4 at 2.82 Å) [SnSe₆ octahedron]", "Se1": "2 Sn at 2.82 Å, 3 Ag (2 at 2.86 and 1 at 2.90 Å) and 1 Ca at 2.91 Å", "Se2": "1 Sn at 2.76 Å, 3 Ag (2 at 2.78 and 1 at 3.05 Å) and 2 Ca at 2.90 Å"}, "shortest_distances_of_other_pairs_Å": {"Ag–Ag": 3.96, "Ag–Ca": 3.96, "Sn–Sn": 3.96}, "lowest_mixture_of_other_formulas": [{"formula": "Ag8SnSe6", "space_group": "Pmn2_1", "share_of_atoms": 0.469, "formation_energy_eV_per_atom": -0.212, "structure_is_from": "the Materials Project"}, {"formula": "SnSe2", "space_group": "P-3m1", "share_of_atoms": 0.281, "formation_energy_eV_per_atom": -0.426, "structure_is_from": "the Materials Project"}, {"formula": "CaSe", "space_group": "Fm-3m", "share_of_atoms": 0.25, "formation_energy_eV_per_atom": -2.324, "structure_is_from": "the Materials Project"}], "energy_above_that_mixture_meV_per_atom": 86}, "structure": {"cell": {"a": 7.923, "b": 8.134, "c": 11.622}, "sites": [["Ag", "4a", 0, 0, 0], ["Ag", "4c", 0.25, 0.25, 0.25], ["Ca", "4b", 0, 0, 0.5], ["Sn", "4d", 0.25, 0.25, 0.75], ["Se", "8h", 0, 0.0028, 0.7505], ["Se", "8i", 0.2389, 0.25, 0.9876]], "relaxed_in": "r²SCAN", "before_relaxation": {"source": "a calculated one from the Alexandria database", "space_group": "Imma", "cell": {"a": 7.962, "b": 8.184, "c": 11.716}, "sites": [["Ag", "4a", 0, 0, 0], ["Ag", "4c", 0.25, 0.25, 0.25], ["Ca", "4b", 0, 0, 0.5], ["Sn", "4d", 0.25, 0.25, 0.75], ["Se", "8h", 0, 0.0006, 0.7502], ["Se", "8i", 0.2372, 0.25, 0.9908]]}}, "notes_on_the_results": {"notes": ["Through its 6 Se, Ag1 shares edges with 6 Ag, 2 Ca and 4 Sn, and corners with 6 Ca. Through its 6 Se, Ag2 shares edges with 6 Ag, 4 Ca and 2 Sn, and corners with 6 Sn. Through its 6 Se, Ca shares edges with 6 Ag, 2 Ca and 4 Sn, and corners with 6 Ag. Through its 6 Se, Sn shares edges with 6 Ag, 4 Ca and 2 Sn, and corners with 6 Ag.", "No lower state came from starting with parallel spins."]}, "run_times": {"relaxation_and_ground_state": ["The learned potential PET-MAD, first guess at the structure, which DFT may not use (16 atoms): 18 s on 4 vCPUs (Intel Xeon).", "r²SCAN single point, 2 runs (16 atoms): 31 s (108 k-points, light settings) and 32 s (3×3×3 k-mesh, spin-polarised) on 4 vCPUs (Intel Xeon).", "r²SCAN single point, 3 runs (16 atoms): from 9 s to 19 s (both of those: 108 k-points, spin-polarised, light settings) on 16 vCPUs (Intel Xeon), summing to 44 s.", "r²SCAN relaxation (16 atoms, 5×5×5 k-mesh, 6 steps): 18 s on 16 vCPUs (Intel Xeon).", "r²SCAN single point with band energies (16 atoms, 5×5×5 k-mesh, bands at 102 k-points): 27 s on 16 vCPUs (Intel Xeon).", "r²SCAN single point with density of states (16 atoms, 48 k-points, 384-point k-mesh for the density of states): 15 s on 16 vCPUs (Intel Xeon).", "r²SCAN+SOC single point with density of states (16 atoms, 48 k-points, 384-point k-mesh for the density of states): 45 s on 16 vCPUs (Intel Xeon).", "Together these used 45 vCPU-minutes."]}}